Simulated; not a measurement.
{"formula": "InGaO2", "space_group": "R-3m", "property": "plasma frequency and Fermi velocity", "method": {"name": "r²SCAN", "program": "The DFT code and BoltzTraP2 26.3.1", "known_error": "In our tests on 28 metals, its plasma frequencies missed the measured ones by 13% in the median and were mostly too high, most of all in the magnets Fe and FeSn, at 1.7 and 2.6 times the measured."}, "caution": "Some of these results are doubtful; see the notes after them.", "values": {"plasma_frequency_eV": null, "rms_fermi_velocity_1e5_m_per_s": null, "resistivity_times_mean_free_path_1e-16_ohm_m2": null}, "structure": {"cell": {"a": 2.988, "c": 19.594}, "sites": [["In", "3a", 0, 0, 0], ["Ga", "3b", 0, 0, 0.5], ["O", "6c", 0, 0, 0.1151]], "relaxed_in": "r²SCAN", "starting_structure": "a calculated one from the Alexandria database"}, "ground_state": {"method": "r²SCAN", "program": "dft", "energy_above_hull_meV_per_atom": 49, "magnetic_order": "none"}, "notes_on_the_results": {"notes": ["BoltzTraP2 interpolated the bands from 8636 irreducible k-points. The sums over the Fermi surface are at 300 K, without spin–orbit coupling. The plasma frequency is Drude's, unscreened. All electrons are taken to have one mean free path λ, which isn't calculated. Correlations that make electrons heavier are left out. The figures below failed a check, so they are only a guide, and aren't given as values.", "The plasma frequency is 1.44 eV in the ab plane and 0.36 along c, with a root mean square of 1.19. The root-mean-square velocity is 6.23 × 10⁵ m/s.", "The resistivity times λ is 194 × 10⁻¹⁶ Ω m² in the ab plane and 1100 along c, with a harmonic mean of 267. A product of over 999 isn't given as a value, since it is only rough, and the k-mesh's noise can make it far too low.", "With under 0.02 states per eV and atom at the Fermi level the sums are unsure, since the k-meshes may miss or misjudge such small pockets of carriers.", "These figures aren't settled: between the two densest k-meshes that were used, the lowest, the middle and the highest plasma frequency differ by 0.01, 0.13 and 0.13 eV, and their root mean square by 9%.", "The remaining notes are on the crystal's structure and ground state.", "The ground state's bands, in r²SCAN, touch or overlap only slightly, and that functional can close a real gap."]}, "run_times": {"this_property": ["r²SCAN single point with band energies, 7 runs (4 atoms, 512 k-points): from 7 s (bands at 169 k-points) to 16 s (bands at 1,118 k-points) on 4 vCPUs (AMD EPYC), summing to 67 s.", "r²SCAN single point with band energies, 4 runs (4 atoms, 512 k-points): from 13 s to 16 s (both of those: bands at 2,879 k-points) on 16 vCPUs (AMD EPYC), summing to 57 s.", "BoltzTraP2, band interpolation and Boltzmann transport, 4 runs (4 atoms, 2 bands): from 6 s (169 irreducible k-points) to 54 s (3,000 irreducible k-points) on 4 vCPUs (Intel Xeon), summing to 77 s.", "BoltzTraP2, band interpolation and Boltzmann transport (4 atoms, 2 bands, 8,636 irreducible k-points): 4.7 min on 32 vCPUs (Intel Xeon).", "Together these used 2.9 vCPU-hours."]}}